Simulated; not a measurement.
{"formula": "TaW2", "space_group": "Fmmm", "property": "relaxed structure and formation energy", "method": {"name": "r²SCAN", "program": "dft", "known_error": "On alloys and other crystals with few anions or none in our tests, it missed measured formation enthalpies by 0.05 eV per atom and volumes by 1.5% on average. Its competing phases and elements may have used any of our builds. Put on one zero, their energies agreed within 0.13 meV per atom in nine of ten, but about one magnetic run in fifty ended in another state."}, "notes": ["A learned potential took the relaxation's first steps, and DFT finished it. No distortion of lower symmetry was looked for, except any that an order of spins or orbitals brings, so the crystal may be unstable against one.", "The values with spin–orbit coupling rest on a further run, with no atom moved. All the others leave it out.", "The hull is built from a list of measured and predicted phases of these elements, in the same method. Most of those were relaxed by a learned potential and then loosely by DFT, which in a few left the potential's cell as it was.", "In our tests the cohesive energies of 22 transition metals missed by 0.4 eV per atom on average, and a compound carries its elements' errors in proportion.", "The states at the Fermi level are averaged over about 0.1 eV.", "The formation energy is relative to bcc Ta and bcc W."], "values": {"formation_energy_eV_per_atom": -0.068, "energy_above_hull_meV_per_atom": 51, "cohesive_energy_eV_per_atom": 8.03, "band_gap_eV": 0.0, "states_at_fermi_level_per_eV_per_atom": 0.41, "unenhanced_sommerfeld_coefficient_mJ_per_K2_per_mol_of_atoms": 0.97, "density_g_per_cm3": 18.44, "volume_Å3_per_atom": 16.47, "magnetic_order": "none", "formation_energy_with_spin_orbit_eV_per_atom": -0.066, "band_gap_with_spin_orbit_eV": 0.0, "states_at_fermi_level_with_spin_orbit_per_eV_per_atom": 0.43, "dimensions_of_bonding": 3, "is_polar": false, "nearest_neighbours_Å": {"W–W": 2.71, "Ta–Ta": 2.79}, "neighbours": {"Ta": "6 Ta (4 at 2.79 and 2 at 3.20 Å) and 8 W (4 at 2.79 and 4 at 3.23 Å)", "W": "10 W (6 at 2.71 to 2.79 and 4 at 3.16 to 3.20 Å) and 4 Ta (2 at 2.79 and 2 at 3.23 Å)"}, "lowest_mixture_of_other_formulas": [{"formula": "Ta3W5", "space_group": "P4/mmm", "share_of_atoms": 0.533, "formation_energy_eV_per_atom": -0.118, "structure_is_by_analogy": true}, {"formula": "Ta2W5", "space_group": "R-3m", "share_of_atoms": 0.467, "formation_energy_eV_per_atom": -0.104, "structure_is_from": "Alexandria"}], "energy_above_that_mixture_meV_per_atom": 43}, "structure": {"cell": {"a": 3.198, "b": 4.565, "c": 13.542}, "sites": [["Ta", "4a", 0, 0, 0], ["W", "8i", 0, 0, 0.3308]], "relaxed_in": "r²SCAN", "before_relaxation": {"source": "a calculated one, made by putting other elements into a structure from the Materials Project or the Crystallography Open Database and relaxing it with the learned potential PET-OMat", "space_group": "Fmmm", "cell": {"a": 3.222, "b": 4.578, "c": 13.628}, "sites": [["Ta", "4a", 0, 0, 0], ["W", "8i", 0, 0, 0.3309]]}}, "notes_on_the_results": {"notes": ["The crystal lies 51 meV per atom above another structure of this formula, one from OQMD in space group I4/mmm. That structure has a formation energy of −0.119 eV per atom and 16.5 Å³ per atom, and is listed with 3 atoms in its primitive cell. On its own mesh of k-points, that structure's gap is zero in r²SCAN.", "No lower state came from starting with parallel or opposed spins."]}, "run_times": {"relaxation_and_ground_state": ["r²SCAN single point, 10 runs: from 3 s (3 atoms, 189 k-points, spin-polarised) to 41 s (6 atoms, 392 k-points, spin-polarised, light settings) on 4 vCPUs, summing to 1.8 min.", "r²SCAN single point (6 atoms, 384 k-points, spin-polarised, light settings): 3 s on one H100 GPU.", "r²SCAN relaxation (3 atoms, 768 k-points, 6 steps): 8 s on 4 vCPUs (Intel Xeon 6975P-C).", "r²SCAN relaxation (3 atoms, 4,608 k-points, 6 steps): 28 s on 16 vCPUs (Intel Xeon).", "r²SCAN single point with band energies (3 atoms, 945 k-points, bands at 711 k-points): 10 s on 16 vCPUs (Intel Xeon).", "r²SCAN single point with density of states (3 atoms, 3,087 k-points): 20 s on 4 vCPUs (Intel Xeon 6975P-C).", "r²SCAN+SOC single point with density of states (3 atoms, 3,087 k-points): 35 s on 16 vCPUs (Intel Xeon).", "Together these used 28 vCPU-minutes and 3 s of an H100."]}}